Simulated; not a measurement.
{"formula": "VWCrRh9", "space_group": "R3m", "property": "plasma frequency and Fermi velocity", "method": {"name": "r²SCAN", "program": "The DFT code and BoltzTraP2 26.3.1", "known_error": "In our tests on 28 metals, its plasma frequencies missed the measured ones by 13% in the median and were mostly too high, most of all in the magnets Fe and FeSn, at 1.7 and 2.6 times the measured."}, "notes": ["BoltzTraP2 interpolated the bands from 396 irreducible k-points. The sums over the Fermi surface are at 300 K, without spin–orbit coupling. The plasma frequency is Drude's, unscreened. All electrons are taken to have one mean free path λ, which isn't calculated. Correlations that make electrons heavier are left out.", "These are the figures of the magnetic order that is given, and can change much with that order.", "The remaining notes are on the crystal's structure and ground state.", "r²SCAN puts the magnetic metals Cr, Fe and Co too low in energy beside many of their compounds, so one that has been made can seem unstable, most of all where that element is among its competing phases.", "r²SCAN can give a metal moments that are too large, or that the real one lacks, and can choose the wrong order."], "structure": {"cell": {"a": 5.398, "c": 19.559}, "sites": [["V", "3a", 0, 0, 0], ["W", "3a", 0, 0, 0.2186], ["Cr", "3a", 0, 0, 0.7796], ["Rh", "9b", 0.1679, 0.8321, 0.109], ["Rh", "9b", 0.1662, 0.8338, 0.3311], ["Rh", "9b", 0.1678, 0.8322, 0.5552]], "relaxed_in": "r²SCAN", "starting_structure": "a calculated one, made by putting other elements into a structure from the Materials Project or the Crystallography Open Database and relaxing it with the learned potential PET-OMat"}, "values": {"plasma_frequency_eV": 4.19, "rms_fermi_velocity_1e5_m_per_s": 3.62, "resistivity_times_mean_free_path_1e-16_ohm_m2": 11.0, "lowest_plasma_frequency_eV": 3.12, "highest_plasma_frequency_eV": 4.64, "resistivity_times_mean_free_path_along_best_axis_1e-16_ohm_m2": 9.29, "resistivity_times_mean_free_path_along_worst_axis_1e-16_ohm_m2": 17.5, "spin_polarisation_of_current_percent": 0}, "ground_state": {"method": "r²SCAN", "program": "dft", "energy_above_hull_meV_per_atom": 17, "magnetic_order": "ferrimagnetic"}, "notes_on_the_results": {"notes": ["The plasma frequency is 4.64 eV in the ab plane and 3.12 along c, with a root mean square of 4.19.", "The resistivity times λ is 9.29 × 10⁻¹⁶ Ω m² in the ab plane and 17.5 along c, with a harmonic mean of 11.0.", "The mean plasma frequency is 2.96 eV for the majority spin and 2.97 eV for the minority spin, which add in squares. In these sums the two spins have 0.45 and 0.26 states per eV and atom, with root-mean-square velocities of 3.20 and 4.26 × 10⁵ m/s. With one relaxation time, the current's spin polarisation is 0%."]}, "run_times": {"this_property": ["r²SCAN single point with band energies, 5 runs (12 atoms, 784 k-points, spin-polarised): from 31 s (bands at 58 k-points) to 74 s (bands at 396 k-points) on 16 vCPUs (AMD EPYC), summing to 4.6 min.", "BoltzTraP2, band interpolation and Boltzmann transport, 3 runs (12 atoms): from 7 s (22 bands, 58 irreducible k-points) to 10 s (25 bands, 396 irreducible k-points) on 4 vCPUs (AMD EPYC), summing to 26 s.", "Together these used 76 vCPU-minutes."]}}